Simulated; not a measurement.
{"formula": "Ba9Mg4H", "space_group": "I4/m", "property": "Bader charges", "method": {"name": "r²SCAN, with Bader's analysis of the density", "program": "our DFT code", "known_error": "In our tests on over 100 crystals, our DFT code's and VASP's mean charges of an element differed by 0.01 e in the median, and by about 0.3 e at most, in perchlorates, where our DFT code's match a calculation with all the electrons."}, "notes": ["Sites are numbered by element in the order of the structure's list, and are given only where an element's atoms differ by 0.05 e or more.", "A Bader charge is not an oxidation state: in a salt it's usually smaller, and in an alloy it also counts how the atoms share the space.", "Our own script averages the atoms' charges, and gives any maximum of the density on a bond between two like atoms of a non-metal or metalloid to those atoms.", "Electrons between the atoms, as in an electride, count as an atom's unless the density has a maximum there."], "caution": "The crystal's structure or ground state is in some doubt; see the notes after the results.", "structure": {"cell": {"a": 14.434, "c": 6.197}, "sites": [["Ba", "2a", 0, 0, 0], ["Ba", "8h", 0.1075, 0.3709, 0], ["Ba", "8h", 0.3195, 0.5997, 0], ["Mg", "8h", 0.1128, 0.7651, 0], ["H", "2b", 0, 0, 0.5]], "relaxed_in": "r²SCAN", "starting_structure": "a calculated one, made by putting other elements into a structure from the Materials Project or the Crystallography Open Database and relaxing it with the learned potential PET-OMat"}, "values": {"mean_charges_e": {"Ba": 0.77, "Mg": -1.53, "H": -0.82}, "charges_of_unlike_sites_e": {"Ba1": 0.88, "Ba2": 0.72, "Ba3": 0.79}, "mean_basin_volumes_Å3": {"Ba": 42.5, "Mg": 61.7, "H": 16.5}}, "ground_state": {"method": "r²SCAN", "program": "our DFT code", "energy_above_hull_meV_per_atom": 24, "magnetic_order": "antiferromagnetic"}, "notes_on_the_results": {"notes": ["The remaining notes are on the crystal's structure and ground state.", "Only some starts reach its moments, and DFT often gives such a metal moments that the real one lacks, so this one's may not be real.", "In its magnetic order, a distortion strains the crystal by up to 0.9% and shifts atoms by up to 0.04 Å, which is averaged out in the structure that is given."]}, "run_times": {"this_property": ["Our DFT code, r²SCAN single point with Bader charges (28 atoms, 96 k-points, spin-polarised): 46 min on 32 vCPUs (Intel Xeon)."]}}